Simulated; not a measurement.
{"formula": "Sc2Se3", "space_group": "R-3c", "property": "band gap under pressure", "method": {"name": "r²SCAN, from cells of slightly less and more volume with the shape and atoms relaxed, at 0 K", "program": "dft", "known_error": "In our tests of r²SCAN on nine mostly stiff crystals without moments, the gap's dE/d ln V was on average 1.0 eV from the measured one and its dE/dP 7 meV per GPa, though a soft crystal's error per GPa can be many times that."}, "notes": ["The remaining notes are on the crystal's structure and ground state.", "The gap in r²SCAN is typically 20 to 30% too narrow, by our tests."], "caution": "The crystal's structure or ground state is in some doubt; see the notes after the results.", "structure": {"cell": {"a": 6.745, "c": 18.49}, "sites": [["Sc", "12c", 0, 0, 0.1561], ["Se", "18e", 0.3129, 0, 0.25]], "relaxed_in": "r²SCAN", "starting_structure": "a calculated one from the Alexandria database"}, "values": {"gap_slope_with_pressure_meV_per_GPa": -18.1, "gap_slope_with_log_volume_eV": 1.3, "least_direct_gap_slope_with_log_volume_eV": 1.41, "hydrostatic_bulk_modulus_GPa": 71.9}, "ground_state": {"method": "r²SCAN", "program": "dft", "energy_above_hull_meV_per_atom": 46, "band_gap_eV": 1.45, "magnetic_order": "none"}, "notes_on_the_results": {"notes": ["With 2% less and more volume (steps of 0.02 in ln V), and the shape and atoms relaxed, the pressure changes by +1.50 and −1.38 GPa, which is a bulk modulus of 71.9 GPa. Each 1% of volume changes a by 0.35% and c by 0.30%.", "The r²SCAN gap changes by −27 meV when squeezed and by +25 meV when stretched, so dE/d ln V is 1.30 eV and dE/dP is −18.1 meV per GPa.", "The least direct gap changes by −30 meV when squeezed and by +27 meV when stretched, so its dE/d ln V is 1.41 eV and its dE/dP is −19.7 meV per GPa.", "The remaining notes are on the crystal's structure and ground state.", "The crystal lies 46 meV per atom above another structure of this formula, one from the Materials Project in space group Fddd."]}, "run_times": {"this_property": ["r²SCAN relaxation in a fixed cell, 5 runs (10 atoms, 196 k-points): from 4 s (1 step) to 8 s (4 steps) on 16 vCPUs, summing to 32 s.", "r²SCAN single point with band energies, 3 runs (10 atoms, 50 k-points, bands at 28 k-points): 10 s each on 4 vCPUs (AMD EPYC), summing to 30 s.", "Together these used 11 vCPU-minutes."]}}